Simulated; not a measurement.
{"property": "energy of a planar fault", "host": "Ge", "host_structure": "diamond-cubic", "fault": "intrinsic stacking fault on (1 1 1)", "condition": "+3% of normal strain", "series": ["The intrinsic stacking fault on (1 1 1) in diamond-cubic Ge, by normal strain"], "definition": "The energy is the excess over the perfect crystal, for each unit of the fault's area. The strain lies along the normal, with the plane's lattice held. Every functional's energy is at r²SCAN's constant normal stress, and counts the work done against that, which is most of the strain's effect, so their agreement on it says little.", "method": "r²SCAN, with plane waves and PAW, in a periodic cell of 28 atoms with no vacuum, and one fault in its 47 Å. The stacking defines the structure, so none was searched for. The atoms and the cell relaxed along the normal, keeping the threefold symmetry. The plane waves faded out smoothly about a cutoff of 360 eV, with Gaussian smearing of 0.01 eV, and energies are taken to zero width. It was relaxed on 7×7×1 k-points, and its energy is on 12×12×1. The DFT code's search for lower electronic states ran on each final structure, and included magnetic ones. HSE06, PBEsol and LDA repeated it as single points on r²SCAN's structures, at 300, 300 and 300 eV. The structures were scaled by 1.000 for PBEsol and 0.991 for LDA, which brings the pure host to that functional's own volume. HSE06 took the coarser mesh, and its energies add r²SCAN's change from that to the finer one. TASK gave band edges alone. There is no spin–orbit coupling, and no vibration or temperature. Neighbours are listed out to 3.00 Å, or to 1.22 times the nearest one's distance if that is more.", "known_errors": "Against measured intrinsic, I2 and single Shockley faults in 20 semiconductors, the median error was 10% (6 mJ/m²) in r²SCAN, 11% in HSE06, 18% in PBEsol and 29% in LDA. r²SCAN missed by a factor of 1.7 to 4.6 in ZnO, where it was low, and in GaN, InN, BeO, ZnS and ZnSe, where it was high. Other stackings' energies weren't checked. Cells half as long again moved 14 faults' energies by 1.2 mJ/m² (0.5%) on average, and at most by 9 (2.5%). The effect of strain or of carriers hasn't been checked against measurements.", "doubts": ["Some of these results are doubtful; see the notes after them."], "fault_energy_mJ_per_m2": {"r2SCAN": 62.9, "HSE06": 56.6, "PBEsol": 61.0, "LDA": 62.5}, "agreement": "The methods agree on the sign. They span 6.3, or 10% of their mean size.", "band_edges": {"about": "These are one-electron levels of the repeated cell, with no exciton. Each shift is from the perfect crystal's edge, aligned by the atoms' potentials midway between faults, and a narrowing over the gap means that the bands overlap. r²SCAN looked for the edges at the crystal's valleys and along lines of the plane's zone, and the other functionals took its best k-points, which are in the cell's first two reciprocal vectors. A share is a level's within 4 Å of a fault's middle, where 21% of the atoms lie. A level that the fault binds weakly or repels depends on the faults' spacing. A shift away from the gap comes from the repetition, and a lone fault has none. Against 12 measured falls of an exciton's energy at stacking faults, HSE06's narrowing had a median error of 23% (0.03 eV). It was within 15% for six of seven faults in 4H-SiC and 78% too large for the (4,1) fault, and 31 to 52% too small in GaN, ZnO and GaAs. Other boundaries' levels weren't checked. Cells half as long again moved five narrowings by 0.02 eV (14%) on average, and more than doubled 3C-SiC's, which is polar.", "HSE06": {"perfect_gap_eV": 0.329, "narrowing_eV": 0.023, "last_filled_level": {"shift_eV": 0.032, "share_near_a_fault": 0.48, "k_in_the_plane": [0.0, 0.0]}, "first_empty_level": {"shift_eV": 0.009, "share_near_a_fault": 0.2, "k_in_the_plane": [0.0, 0.0]}}, "TASK": {"perfect_gap_eV": 0.365, "narrowing_eV": 0.021, "last_filled_level": {"shift_eV": 0.027, "share_near_a_fault": 0.43, "k_in_the_plane": [0.0, 0.0]}, "first_empty_level": {"shift_eV": 0.006, "share_near_a_fault": 0.2, "k_in_the_plane": [0.0, 0.0]}}, "agreement_on_the_narrowing": "The methods agree on the sign. They span 0.002, or 9% of their mean size."}, "at_the_fault_r2SCAN": {"energy_for_each_cell_of_the_plane_meV": 54.8, "area_of_that_cell_ang2": 13.95, "on_the_coarser_mesh_mJ_per_m2": 62.5, "expansion_along_the_normal_ang": 0.019, "layers_by_cubic_or_hexagonal_stacking": "cccccchhcccccc", "nearest_inequivalent_atoms": [{"element": "Ge", "height_ang": -3.83, "stacking": "cubic", "neighbours_ang": "3 Ge at 2.473, 1 Ge at 2.509", "bader_charge_e": 0.0}, {"element": "Ge", "height_ang": -2.96, "stacking": "hexagonal", "neighbours_ang": "3 Ge at 2.473, 1 Ge at 2.528", "bader_charge_e": 0.0}, {"element": "Ge", "height_ang": -0.43, "stacking": "hexagonal", "neighbours_ang": "3 Ge at 2.474, 1 Ge at 2.528", "bader_charge_e": 0.0}]}, "perfect_crystal_r2SCAN": {"space_group": "Fd-3m (227)", "unstrained_cell_to_which_the_indices_refer": {"a_ang": 5.677, "b_ang": 5.677, "c_ang": 5.677, "alpha": 90.0, "beta": 90.0, "gamma": 90.0}, "bulk_modulus_at_fixed_shape_and_sites_GPa": 72, "unstrained_gap_eV": 0.36, "stress_xx_yy_zz_GPa_tension_positive": [0.6, 0.6, 4.4], "atoms": [{"element": "Ge", "neighbours_ang": "3 Ge at 2.474, 1 Ge at 2.511", "bader_charge_e": 0.0}]}, "structure_r2SCAN": {"space_group": "P-3m1 (164)", "cell_ang": [[4.014, 0.0, 0.0], [2.007, 3.476, 0.0], [0.0, 0.0, 47.279]], "atoms_ang": ["Ge 0.000 0.000 -0.010", "Ge 0.000 0.000 2.502", "Ge 4.014 2.317 3.364", "Ge 4.014 2.317 5.877", "Ge 2.007 1.159 6.739", "Ge 2.007 1.159 9.252", "Ge 0.000 0.000 10.114", "Ge 0.000 0.000 12.627", "Ge 4.014 2.317 13.489", "Ge 4.014 2.317 16.001", "Ge 2.007 1.159 16.863", "Ge 2.007 1.159 19.373", "Ge 0.000 0.000 20.237", "Ge 0.000 0.000 22.765", "Ge 2.007 1.159 23.631", "Ge 2.007 1.159 26.159", "Ge 0.000 0.000 27.023", "Ge 0.000 0.000 29.532", "Ge 4.014 2.317 30.394", "Ge 4.014 2.317 32.907", "Ge 2.007 1.159 33.769", "Ge 2.007 1.159 36.281", "Ge 0.000 0.000 37.144", "Ge 0.000 0.000 39.656", "Ge 4.014 2.317 40.519", "Ge 4.014 2.317 43.031", "Ge 2.007 1.159 43.894", "Ge 2.007 1.159 46.406"]}, "notes_on_the_results": {"doubts": ["In HSE06 the DFT code warned of gap_may_close. That is a numerical caution on a cell with little or no gap, and not a finding."]}, "run_times": ["r²SCAN relaxation of the perfect crystal, in the DFT code (2 atoms): 8 s on 8 vCPUs (AMD EPYC).", "r²SCAN relaxation of a fault, with single points of it and of the perfect crystal, in the DFT code (28 atoms): 116 s on 16 vCPUs (AMD EPYC).", "HSE06 single points on r²SCAN's structures, in the DFT code (28 atoms): 17 s on one H200.", "PBEsol search for the perfect crystal's volume, in the DFT code (2 atoms): 3 s on 8 vCPUs (AMD EPYC).", "PBEsol single points on r²SCAN's structures, in the DFT code (28 atoms): 61 s on 16 vCPUs (AMD EPYC).", "LDA search for the perfect crystal's volume, in the DFT code (2 atoms): 4 s on 8 vCPUs (AMD EPYC).", "LDA single points on r²SCAN's structures, in the DFT code (28 atoms): 54 s on 16 vCPUs (AMD EPYC).", "TASK single points on r²SCAN's structures, in the DFT code (28 atoms): 164 s on 16 vCPUs (AMD EPYC)."]}